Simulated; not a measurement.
{"formula": "YSc2As", "space_group": "Cmcm", "property": "plasma frequency and Fermi velocity", "method": {"name": "r²SCAN", "program": "The DFT code and BoltzTraP2 26.3.1", "known_error": "In our tests on 28 metals, its plasma frequencies missed the measured ones by 13% in the median and were mostly too high, most of all in the magnets Fe and FeSn, at 1.7 and 2.6 times the measured."}, "notes": ["BoltzTraP2 interpolated the bands from 268 irreducible k-points. The sums over the Fermi surface are at 300 K, without spin–orbit coupling. The plasma frequency is Drude's, unscreened. All electrons are taken to have one mean free path λ, which isn't calculated. Correlations that make electrons heavier are left out.", "These are the figures of the magnetic order that is given, and can change much with that order.", "The remaining notes are on the crystal's structure and ground state.", "r²SCAN can give a metal moments that are too large, or that the real one lacks, and can choose the wrong order."], "values": {"plasma_frequency_eV": 1.74, "rms_fermi_velocity_1e5_m_per_s": 1.86, "resistivity_times_mean_free_path_1e-16_ohm_m2": 33.6, "lowest_plasma_frequency_eV": 0.91, "highest_plasma_frequency_eV": 2.47, "resistivity_times_mean_free_path_along_best_axis_1e-16_ohm_m2": 18.1, "resistivity_times_mean_free_path_along_worst_axis_1e-16_ohm_m2": 79.4}, "structure": {"cell": {"a": 3.903, "b": 11.247, "c": 8.53}, "sites": [["Y", "4c", 0, 0.0592, 0.25], ["Sc", "8f", 0, 0.3577, 0.0533], ["As", "4c", 0, 0.7608, 0.25]], "relaxed_in": "r²SCAN", "starting_structure": "a calculated one from the Alexandria database"}, "ground_state": {"method": "r²SCAN", "program": "dft", "energy_above_hull_meV_per_atom": 53, "magnetic_order": "antiferromagnetic"}, "notes_on_the_results": {"notes": ["The plasma frequency is 2.47 eV along a, 1.46 along c and 0.91 along b, with a root mean square of 1.74. On their own k-mesh, these sums have 0.79 states per eV and atom at the Fermi level.", "The resistivity times λ is 18.1 × 10⁻¹⁶ Ω m² along a, 46.8 along c and 79.4 along b, with a harmonic mean of 33.6."]}, "run_times": {"this_property": ["r²SCAN single point with band energies, 5 runs (16 atoms, 216 k-points, spin-polarised): from 49 s (bands at 46 k-points) to 97 s (bands at 320 k-points) on 16 vCPUs (AMD EPYC), summing to 6.5 min.", "BoltzTraP2, band interpolation and Boltzmann transport, 3 runs (16 atoms, 24 bands): from 4 s (46 irreducible k-points) to 6 s (268 irreducible k-points) on 4 vCPUs (AMD EPYC), summing to 15 s.", "Together these used 1.7 vCPU-hours."]}}